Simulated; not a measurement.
{"formula": "Ba6Sr10Ca", "space_group": "P-31m", "property": "Bader charges", "method": {"name": "r²SCAN, with Bader's analysis of the density", "program": "our DFT code", "known_error": "In our tests on over 100 crystals, our DFT code's and VASP's mean charges of an element differed by 0.01 e in the median, and by about 0.3 e at most, in perchlorates, where our DFT code's match a calculation with all the electrons."}, "notes": ["Sites are numbered by element in the order of the structure's list, and are given only where an element's atoms differ by 0.05 e or more.", "A range is over the atoms of one site, which the magnetic order or its distortion makes unlike.", "A Bader charge is not an oxidation state: in a salt it's usually smaller, and in an alloy it also counts how the atoms share the space.", "Our own script averages the atoms' charges, and gives any maximum of the density on a bond between two like atoms of a non-metal or metalloid to those atoms.", "Electrons between the atoms, as in an electride, count as an atom's unless the density has a maximum there."], "caution": "The crystal's structure or ground state is in some doubt; see the notes after the results.", "values": {"mean_charges_e": {"Ba": 0.28, "Sr": -0.09, "Ca": -0.76}, "charges_of_unlike_sites_e": {"Ba": {"from": 0.23, "to": 0.34}, "Sr1": -0.86, "Sr2": 0.61, "Sr3": {"from": -0.17, "to": 0.06}}, "mean_basin_volumes_Å3": {"Ba": 54.6, "Sr": 60.6, "Ca": 79.9}}, "structure": {"cell": {"a": 11.819, "c": 8.374}, "sites": [["Ba", "6k", 0.3595, 0, 0.1691], ["Sr", "2c", "1/3", "2/3", 0], ["Sr", "2d", "1/3", "2/3", 0.5], ["Sr", "6k", 0.2962, 0, 0.6675], ["Ca", "1a", 0, 0, 0]], "relaxed_in": "r²SCAN", "starting_structure": "a calculated one from the Alexandria database"}, "ground_state": {"method": "r²SCAN", "program": "our DFT code", "energy_above_hull_meV_per_atom": 75, "magnetic_order": "ferromagnetic", "kind_of_order_is_decided_in_this_method": false}, "notes_on_the_results": {"notes": ["The remaining notes are on the crystal's structure and ground state.", "The magnetic order is undecided, since a rougher run with opposed spins, which are slight within the atomic spheres, ended near or below parallel spins and wasn't followed up. DFT often gives a metal weak moments that the real one lacks, so this one's may not be real.", "Relaxing the crystal in its magnetic order failed or led to another order, so its structure is not its own minimum."]}, "run_times": {"this_property": ["Our DFT code, r²SCAN single point with Bader charges, with its SCF unconverged (17 atoms, 96 k-points, spin-polarised): 28 min on 16 vCPUs (Intel Xeon).", "Our DFT code, r²SCAN single point with Bader charges (17 atoms, 96 k-points, spin-polarised): 44 min on 32 vCPUs (Intel Xeon).", "Together these used 31 vCPU-hours."]}}